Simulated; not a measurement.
{"formula": "C8H5Cl2NO", "space_group": "P2_1/c", "property": "relaxed structure and formation energy", "method": {"name": "r²SCAN+rVV10", "program": "dft", "known_error": "On molecular and organic crystals with hydrogen in our tests, none with a Hubbard U, it put 14 formation energies 0.1 eV per atom below their measured enthalpies, and made volumes 5% too small, on average. Its competing phases and elements may have used any of our builds. Put on one zero, their energies agreed within 0.13 meV per atom in nine of ten, but about one magnetic run in fifty ended in another state."}, "notes": ["The hull is built from a list of measured and predicted phases of these elements, in the same method. Most of those were relaxed by a learned potential and then loosely by DFT, which in a few left the potential's cell as it was.", "The formation energy leaves out zero-point energy, which matters with so much hydrogen, and in our tests those of compounds rich in N–H bonds lay 0.06 to 0.19 eV per atom below their measured enthalpies.", "The cohesive energy is relative to free atoms, and not to free molecules.", "An organic compound can lie far above the hull and still keep, since its bonds change only over high barriers.", "The groups are judged by their atoms' distances, and leave out bonds to metals.", "A label such as C1 counts that element's sites, in the structure's order.", "The formation energy is relative to graphite, H₂ molecules, O₂ molecules, N₂ molecules and Cl₂ molecules.", "Our list of phases has no other structure of this formula, so none was compared.", "In a crystal of molecules, the gap in r²SCAN+rVV10 was typically 35 to 45% narrower than by G₀W₀ in our tests."], "values": {"formation_energy_eV_per_atom": -0.171, "energy_above_hull_meV_per_atom": 276, "cohesive_energy_eV_per_atom": 5.09, "band_gap_eV": 2.65, "gap_is_direct": true, "least_direct_gap_eV": 2.65, "density_g_per_cm3": 1.68, "volume_Å3_per_atom": 11.76, "magnetic_order": "none", "covalent_groups_of_non_metals_per_formula_unit": {"C8H5Cl2NO": 1}, "dimensions_of_bonding": 0, "is_polar": false, "nearest_neighbours_Å": {"H–N": 1.03, "C–H": 1.08, "C–O": 1.22, "C–C": 1.38, "C–Cl": 1.78}, "neighbours": {"C1": "1 O at 1.22 Å, 1 N at 1.35 Å (O–C–N 128°) and 1 C at 1.56 Å", "C2": "2 C at 1.38 and 1.40 Å and 1 N at 1.40 Å", "C3": "2 C at 1.48 and 1.56 Å (103° apart) and 2 Cl at 1.78 and 1.79 Å", "C4, C6, C7 and C8": "1 H at 1.08 Å and 2 C at 1.38 to 1.40 Å (C–C–C 117 to 122°)", "C5": "3 C (1 at 1.38, 1 at 1.40 and 1 at 1.48 Å)", "H1": "1 N at 1.03 Å, facing 1 O at 1.84 Å (N–H···O 163°)", "H2, H3, H4 and H5": "1 C at 1.08 Å", "O": "1 C at 1.22 Å", "N": "1 H at 1.03 Å and 2 C at 1.35 and 1.40 Å (C–N–C 112°)", "Cl1 and Cl2": "1 C at 1.78 to 1.79 Å"}, "lowest_mixture_of_other_formulas": [{"formula": "C", "share_of_atoms": 0.441}, {"formula": "NH4(HCl)3Cl", "space_group": "R3c", "share_of_atoms": 0.235, "formation_energy_eV_per_atom": -0.674, "structure_is_by_analogy": true}, {"formula": "NH4Cl", "space_group": "P-43m", "share_of_atoms": 0.235, "formation_energy_eV_per_atom": -0.706, "structure_is_from": "the Materials Project"}, {"formula": "CO2", "space_group": "Pa-3", "share_of_atoms": 0.088, "formation_energy_eV_per_atom": -1.384, "structure_is_from": "the Materials Project"}], "energy_above_that_mixture_meV_per_atom": 276}, "structure": {"cell": {"a": 11.196, "b": 5.938, "c": 14.665, "beta": 124.89}, "sites": [["C", "4e", 0.1255, 0.1856, 0.4758], ["C", "4e", 0.2068, 0.0508, 0.1127], ["C", "4e", 0.2217, 0.1423, 0.9647], ["C", "4e", 0.2307, 0.5685, 0.7029], ["C", "4e", 0.269, -0.0175, 0.0574], ["C", "4e", 0.318, 0.7606, 0.7352], ["C", "4e", 0.3555, 0.7066, 0.5901], ["C", "4e", 0.3799, 0.6702, 0.1802], ["H", "4e", 0.0624, 0.17, 0.5838], ["H", "4e", 0.1834, -0.0165, 0.2464], ["H", "4e", 0.3379, 0.6419, 0.305], ["H", "4e", 0.4021, 0.758, 0.546], ["H", "4e", 0.447, 0.5202, 0.2073], ["O", "4e", 0.065, 0.0235, 0.4155], ["N", "4e", 0.1226, 0.2551, 0.5622], ["Cl", "4e", 0.1127, 0.0163, 0.8308], ["Cl", "4e", 0.371, 0.213, 0.4773]], "relaxed_in": "r²SCAN+rVV10", "before_relaxation": {"source": "a measured one from the Crystallography Open Database", "space_group": "P2_1/c", "cell": {"a": 11.224, "b": 6.182, "c": 14.877, "beta": 124.12}, "sites": [["C", "4e", 0.1243, 0.1764, 0.4729], ["C", "4e", 0.2042, 0.0728, 0.1089], ["C", "4e", 0.2221, 0.158, 0.9645], ["C", "4e", 0.2256, 0.5371, 0.697], ["C", "4e", 0.268, 0.0069, 0.0559], ["C", "4e", 0.3129, 0.7185, 0.7304], ["C", "4e", 0.3532, 0.6747, 0.5903], ["C", "4e", 0.3753, 0.7135, 0.1779], ["H", "4e", 0.06, 0.154, 0.574], ["H", "4e", 0.178, 0.014, 0.233], ["H", "4e", 0.326, 0.694, 0.292], ["H", "4e", 0.395, 0.72, 0.549], ["H", "4e", 0.437, 0.586, 0.206], ["O", "4e", 0.0627, 0.0273, 0.4119], ["N", "4e", 0.1203, 0.2399, 0.5572], ["Cl", "4e", 0.1245, 0.0364, 0.8354], ["Cl", "4e", 0.3712, 0.1975, 0.4807]]}}, "measured": ["Measured at 292 K: a = 11.224 Å, b = 6.182 Å, c = 14.877 Å and β = 124.12° (Zukerman-Schpector et al., Acta Crystallographica C, 1993; COD 2002105). The relaxed volume is 6.4% smaller. In the measured cell, the relaxed fractional coordinates put every atom but H within 0.28 Å of its measured place, and every H within 0.42 Å. A measured place of H is often rough, above all where it was found with X-rays, which hardly see H and put it too near the atom that it is bonded to."], "notes_on_the_results": {"notes": ["DFT reaches this structure both by itself and after a learned potential has taken the relaxation's first steps. No distortion of lower symmetry was looked for, except any that an order of spins or orbitals brings, so the crystal may be unstable against one.", "Its volume ends 6% smaller than in the measured structure from which it began. The calculation leaves out thermal and zero-point expansion.", "The strongest bonds, judged by their lengths, form separate C₈H₅ONCl₂ groups, and the shortest contact between those is H–O at 1.84 Å. Between atoms other than H it is O–N at 2.83 Å.", "No moments survive from a start with parallel spins.", "The band gap is direct, at the zone-boundary point k = (0.5, 0, 0). Here k is in the reciprocal axes of the conventional cell."]}, "run_times": {"relaxation_and_ground_state": ["The learned potential PET-MAD, first guess at the structure, which DFT may not use (68 atoms): 27 s on 4 vCPUs (Intel Xeon).", "r²SCAN+rVV10 single point, 2 runs (68 atoms, 12 k-points, spin-polarised): 14 to 15 s each on 16 vCPUs (AMD EPYC).", "r²SCAN+rVV10 relaxation, 5 runs (68 atoms): from 14 s (12 k-points, 2 steps) to 43 s (12 k-points, 16 steps) on 16 vCPUs, summing to 2.5 min.", "r²SCAN+rVV10 single point with band energies, 2 runs (68 atoms, 12 k-points): 23 s (bands at 28 k-points) and 39 s (bands at 63 k-points) on 16 vCPUs (AMD EPYC).", "Together these used 65 vCPU-minutes."]}}